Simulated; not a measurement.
{"formula": "Pd15Zn4Bi", "space_group": "P4/mmm", "property": "relaxed structure and formation energy", "method": {"name": "r²SCAN", "program": "our DFT code", "known_error": "On alloys and other crystals with few anions or none in our tests, it missed measured formation enthalpies by 0.05 eV per atom and volumes by 1.5% on average. Its competing phases and elements may have used any of our builds. Put on one zero, their energies agreed within 0.13 meV per atom in nine of ten, but about one magnetic run in fifty ended in another state."}, "notes": ["A learned potential took the relaxation's first steps, and DFT finished it. No distortion of lower symmetry was looked for, except any that an order of spins or orbitals brings, so the crystal may be unstable against one.", "The values with spin–orbit coupling rest on a further run, with no atom moved. All the others leave it out. In our tests on six compounds, our DFT code and VASP differed by 0.01 eV per atom on average in the coupling's effect on the formation energy.", "The hull is built from a list of measured and predicted phases of these elements, in the same method. Most of those were relaxed by a learned potential and then loosely by DFT, which in a few left the potential's cell as it was.", "In our tests the cohesive energies of 22 transition metals missed by 0.4 eV per atom on average, and a compound carries its elements' errors in proportion.", "Without spin–orbit coupling, which lowers free atoms of Tl, Pb, Bi and Po, the cohesive energy is too high.", "The states at the Fermi level are averaged over about 0.1 eV.", "A label such as Pd1 counts that element's sites, in the structure's order.", "The formation energy is relative to fcc Pd (ferromagnetic in r²SCAN, unlike the real metal; the moments lower that metal by about 10 meV per Pd atom), hcp Zn and rhombohedral Bi.", "Our list of phases has no other structure of this formula, so none was compared."], "values": {"formation_energy_eV_per_atom": -0.303, "energy_above_hull_meV_per_atom": 46, "cohesive_energy_eV_per_atom": 3.79, "band_gap_eV": 0.0, "states_at_fermi_level_per_eV_per_atom": 0.85, "unenhanced_sommerfeld_coefficient_mJ_per_K2_per_mol_of_atoms": 2.0, "density_g_per_cm3": 11.39, "volume_Å3_per_atom": 15.07, "magnetic_order": "none", "formation_energy_with_spin_orbit_eV_per_atom": -0.29, "band_gap_with_spin_orbit_eV": 0.0, "states_at_fermi_level_with_spin_orbit_per_eV_per_atom": 0.84, "dimensions_of_bonding": 3, "is_polar": false, "nearest_neighbours_Å": {"Pd–Zn": 2.7, "Pd–Pd": 2.71, "Pd–Bi": 2.81}, "neighbours": {"Pd1": "4 Bi at 2.81 Å and 8 Pd at 2.91 Å [cuboctahedron]", "Pd2 and Pd6": "8 Pd at 2.71 to 2.81 Å and 4 Zn at 2.70 to 2.72 Å [cuboctahedron]", "Pd3 and Pd4": "8 Pd at 2.71 to 2.73 Å and 4 Zn at 2.81 Å [cuboctahedron]", "Pd5": "8 Pd (2 at 2.72, 4 at 2.81 and 2 at 2.91 Å), 2 Zn at 2.74 Å and 2 Bi at 2.91 Å [cuboctahedron]", "Zn1 and Zn2": "12 Pd at 2.70 to 2.81 Å [cuboctahedron]", "Bi": "12 Pd (4 at 2.81 and 8 at 2.91 Å) [cuboctahedron]"}, "shortest_distances_of_other_pairs_Å": {"Zn–Zn": 3.68, "Bi–Bi": 3.98}, "lowest_mixture_of_other_formulas": [{"formula": "Pd2Zn", "space_group": "Pnma", "share_of_atoms": 0.588, "formation_energy_eV_per_atom": -0.48, "structure_is_from": "the Materials Project"}, {"formula": "Pd13Bi2", "space_group": "P-1", "share_of_atoms": 0.375, "formation_energy_eV_per_atom": -0.161, "structure_is_from": "our own calculations"}, {"formula": "Pd8Zn", "space_group": "I4/mmm", "share_of_atoms": 0.037, "formation_energy_eV_per_atom": -0.166, "structure_is_from": "OQMD"}], "energy_above_that_mixture_meV_per_atom": 46}, "structure": {"cell": {"a": 3.976, "c": 19.068}, "sites": [["Pd", "1a", 0, 0, 0], ["Pd", "2e", 0, 0.5, 0.5], ["Pd", "2g", 0, 0, 0.2091], ["Pd", "2g", 0, 0, 0.4036], ["Pd", "4i", 0, 0.5, 0.1114], ["Pd", "4i", 0, 0.5, 0.3069], ["Zn", "2h", 0.5, 0.5, 0.21], ["Zn", "2h", 0.5, 0.5, 0.4028], ["Bi", "1c", 0.5, 0.5, 0]], "relaxed_in": "r²SCAN", "before_relaxation": {"source": "a calculated one from the Alexandria database", "space_group": "P4/mmm", "cell": {"a": 4, "c": 19.418}, "sites": [["Pd", "1a", 0, 0, 0], ["Pd", "2e", 0, 0.5, 0.5], ["Pd", "2g", 0, 0, 0.2083], ["Pd", "2g", 0, 0, 0.4033], ["Pd", "4i", 0, 0.5, 0.1105], ["Pd", "4i", 0, 0.5, 0.3064], ["Zn", "2h", 0.5, 0.5, 0.2098], ["Zn", "2h", 0.5, 0.5, 0.4028], ["Bi", "1c", 0.5, 0.5, 0]]}}, "notes_on_the_results": {"notes": ["No lower state came from starting with parallel or opposed spins."]}, "run_times": {"relaxation_and_ground_state": ["The learned potential PET-MAD, first guess at the structure, which DFT may not use (20 atoms): 16 s on 4 vCPUs (Intel Xeon).", "Our DFT code, r²SCAN single point, 2 runs (20 atoms): 26 s (128 k-points, light settings) and 39 s (32 k-points, spin-polarised) on 4 vCPUs (Intel Xeon).", "Our DFT code, r²SCAN single point, 20 runs (20 atoms): from 7 s to 78 s (both of those: 128 k-points, spin-polarised, light settings) on 16 vCPUs, summing to 9.3 min.", "Our DFT code, r²SCAN relaxation (20 atoms, 128 k-points, 5 steps): 21 s on 16 vCPUs (Intel Xeon).", "Our DFT code, r²SCAN single point with band energies (20 atoms, 144 k-points, bands at 96 k-points): 51 s on 16 vCPUs (Intel Xeon).", "Our DFT code, r²SCAN single point with density of states (20 atoms, 98 k-points, 784-point k-mesh for the density of states): 26 s on 16 vCPUs (Intel Xeon).", "Our DFT code, r²SCAN+SOC single point with density of states (20 atoms, 98 k-points, 784-point k-mesh for the density of states): 88 s on 16 vCPUs (Intel Xeon).", "Together these used 3.4 vCPU-hours."]}}